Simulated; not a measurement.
{"formula": "MnAuTe2", "space_group": "P2_1/m", "property": "Bader charges", "method": {"name": "r²SCAN+rVV10, with Bader's analysis of the density", "program": "our DFT code", "known_error": "In our tests on over 100 crystals, our DFT code's and VASP's mean charges of an element differed by 0.01 e in the median, and by about 0.3 e at most, in perchlorates, where our DFT code's match a calculation with all the electrons."}, "notes": ["A Bader charge is not an oxidation state: in a salt it's usually smaller, and in an alloy it also counts how the atoms share the space.", "Our own script averages the atoms' charges, and gives any maximum of the density on a bond between two like atoms of a non-metal or metalloid to those atoms.", "Electrons between the atoms, as in an electride, count as an atom's unless the density has a maximum there.", "The values leave out spin–orbit coupling.", "The remaining notes are on the crystal's structure and ground state.", "r²SCAN+rVV10 can give a metal moments that are too large, or that the real one lacks, and can choose the wrong order."], "structure": {"cell": {"a": 6.873, "b": 4.008, "c": 8.56, "beta": 108.59}, "sites": [["Mn", "2e", 0.2441, 0.25, 0.0096], ["Au", "2e", 0.8334, 0.25, 0.495], ["Te", "2e", 0.6628, 0.25, 0.1779], ["Te", "2e", 0.8467, 0.25, 0.8019]], "relaxed_in": "r²SCAN+rVV10", "starting_structure": "a calculated one from the Alexandria database"}, "values": {"mean_charges_e": {"Mn": 0.93, "Au": -0.15, "Te": -0.39}, "mean_basin_volumes_Å3": {"Mn": 12.7, "Au": 31.5, "Te": 33.8}}, "ground_state": {"method": "r²SCAN+rVV10", "program": "our DFT code", "energy_above_hull_meV_per_atom": 108, "magnetic_order": "antiferromagnetic"}, "run_times": {"this_property": ["Our DFT code, r²SCAN+rVV10 single point with Bader charges (16 atoms, 192 k-points, spin-polarised): 2.3 min on 16 vCPUs (Intel Xeon)."]}}